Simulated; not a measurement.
{"material": "amorphous Ti₀.₈Sc₀.₂O₁.₉ on GaN", "family": "amorphous insulators on GaN and silicon carbide", "design": {"channel": "GaN", "host": "Ti", "guest": "Sc", "share": 0.2, "nitrogen": 0}, "what": "one cell of amorphous Ti₀.₈Sc₀.₂O₁.₉", "formula": "Sc8Ti32O76", "method": "Quenched from the melt with the learned potential PET-MAD, which also gave the vibrations, and relaxed with its cell in r²SCAN (our DFT code). The gap with vibrations is from one snapshot, so its difference from the gap at rest is noisy. A gap is at Γ. It passes over one filled level for every 20 anions, and up to as many empty ones that are spread over fewer than ten atoms. The number of empty levels that are passed over is 0 in r²SCAN, 0 in HSE06, and in dielectric-dependent PBE0 0 at rest and 2 in the snapshot. So those four gaps may not all end on the same level. With no empty level passed over in each, and the same filled ones, the gaps would be 3.40, 4.59, 5.00 and 4.63 eV. Our DFT code is version 0.2.0, and VASP is version 6.6.1, in our patched build r10. PET-MAD gives forces in two ways, as the gradient of its energy and by a quicker direct prediction, which needn't agree with it. This cell was quenched with the gradient, and the glasses in the method's own check against measurements with the direct forces. The optical permittivity is from r²SCAN in VASP.", "check_against_measurements": {"summary": "Barriers for holes were compared with 18 photoemission values from three groups, mostly of simple oxides on GaN. A change of insulator within one group's values was 0.63 eV off, against 1.03 eV for predicting no change, but among the metal oxides alone it was hardly better than predicting no change. Barriers for electrons failed the same check (1.6 eV off, no better than no change), and oxynitrides, the interface's own dipole and the other properties are unchecked.", "properties": {"barrier for holes": {"bar": "missed, with an error in a change of 0.63 eV, where 0.5 was allowed and predicting no change gives 1.03", "least_change_taken_as_resolved": "0.65 eV"}}, "failed": {"barrier for electrons": "an error in a change of 1.63 eV, against a bar of 0.50 and 1.60 for predicting no change"}}, "known_limit": "Against 12 measured cases on GaN and SiC, ten of this method's conduction edges were within about 0.8 eV, as often high as low. MgO's was about 3 eV too low, and that of an oxide of Al and Ti 1.5 eV too high. So a change in the barrier for electrons between insulators was no better than predicting none.", "caveats": ["By our own rule, a cell is partly crystallised if its cations' strongest Bragg peak is over half a perfect crystal's. Glassy ones have 0.15 to 0.4 of it, and some lie between.", "The hybrid's gaps of these glasses can miss those of real films by about 2 eV either way. Silica's is 9.9 eV against a measured 8.9 (Afanas'ev and Stesmans, 2000), and MgO's barriers on GaN are 2.3 eV for holes and 0.1 for electrons, against a measured 1.2 and 2.8 (Supardan and colleagues, 2019)."], "quench_ps": 14.1, "partly_crystallised": false, "density_g_cm3": 3.441, "optical_permittivity_zz": 4.683, "gap_ev": {"r2scan": 3.397, "hse06": 4.588, "dielectric_dependent_pbe0": 5.003, "dielectric_dependent_pbe0_with_vibrations": 4.841}, "cations": {"Sc": {"anions_around": 6.5, "median_bond_angstrom": 2.167}, "Ti": {"anions_around": 5.344, "median_bond_angstrom": 1.91}}, "largest_force_left_ev_angstrom": 0.021, "structure_from_learned_potential": {"lattice_angstrom": [[11.477, 0.0, 0.0], [0.0, 11.477, 0.0], [0.0, 0.0, 11.477]], "sites_fractional": [["O", 0.1853, 0.5539, 0.9463], ["O", 0.1928, 0.0507, 0.4787], ["O", 0.7712, 0.5629, 0.2379], ["O", 0.0929, 0.8084, 0.0498], ["Ti", 0.0041, 0.0585, 0.7588], ["O", 0.932, 0.6911, 0.8141], ["O", 0.6089, 0.1201, 0.6613], ["Ti", 0.3625, 0.3132, 0.6754], ["Ti", 0.5674, 0.0367, 0.5114], ["Ti", 0.7402, 0.9322, 0.9718], ["O", 0.2977, 0.8823, 0.6715], ["Sc", 0.0223, 0.7203, 0.6555], ["Ti", 0.3797, 0.1351, 0.879], ["O", 0.6363, 0.5679, 0.8571], ["Ti", 0.2868, 0.5929, 0.8173], ["O", 0.9786, 0.1047, 0.4467], ["Ti", 0.7423, 0.1386, 0.7465], ["Ti", 0.9132, 0.6002, 0.1965], ["Ti", 0.2492, 0.5023, 0.5453], ["Ti", 0.6969, 0.5174, 0.3774], ["O", 0.3237, 0.8314, 0.4168], ["O", 0.8984, 0.0078, 0.2255], ["O", 0.2976, 0.4735, 0.7069], ["O", 0.6044, 0.4646, 0.5224], ["Ti", 0.9786, 0.8948, 0.1399], ["Ti", 0.6135, 0.3295, 0.607], ["O", 0.5283, 0.094, 0.359], ["O", 0.9689, 0.9206, 0.661], ["O", 0.1081, 0.5621, 0.5563], ["O", 0.5536, 0.8716, 0.4944], ["O", 0.1136, 0.8002, 0.5158], ["Sc", 0.8407, 0.2514, 0.4948], ["O", 0.0033, 0.4675, 0.1926], ["O", 0.4093, 0.2733, 0.3088], ["O", 0.6514, 0.2278, 0.4812], ["O", 0.4413, 0.3104, 0.5415], ["Ti", 0.5881, 0.7246, 0.8217], ["Ti", 0.5371, 0.4437, 0.8863], ["O", 0.4522, 0.8062, 0.2435], ["O", 0.9339, 0.7629, 0.2265], ["O", 0.6492, 0.7559, 0.6871], ["O", 0.7387, 0.9777, 0.5114], ["O", 0.4154, 0.6879, 0.7797], ["O", 0.6217, 0.9004, 0.0822], ["O", 0.377, 0.5903, 0.5135], ["Ti", 0.2422, 0.9065, 0.5287], ["O", 0.4727, 0.5842, 0.3048], ["O", 0.8827, 0.8878, 0.0174], ["O", 0.3882, 0.4851, 0.9125], ["O", 0.7191, 0.7592, 0.9155], ["O", 0.1077, 0.8853, 0.2976], ["O", 0.822, 0.4375, 0.4352], ["Ti", 0.2926, 0.8531, 0.2484], ["Ti", 0.6166, 0.2319, 0.3178], ["O", 0.5158, 0.3582, 0.7476], ["O", 0.6046, 0.3965, 0.3145], ["Ti", 0.016, 0.7752, 0.3792], ["O", 0.7608, 0.3131, 0.6523], ["O", 0.1026, 0.1423, 0.6697], ["O", 0.3035, 0.2527, 0.9359], ["O", 0.4061, 0.044, 0.5234], ["Sc", 0.2441, 0.3987, 0.0037], ["Ti", 0.1801, 0.9357, 0.9938], ["O", 0.9895, 0.6115, 0.3653], ["Sc", 0.4737, 0.7296, 0.4156], ["O", 0.1964, 0.2218, 0.365], ["O", 0.2235, 0.3236, 0.5794], ["O", 0.8624, 0.1162, 0.6323], ["O", 0.8925, 0.8314, 0.4578], ["O", 0.4986, 0.8531, 0.8952], ["O", 0.328, 0.902, 0.0936], ["O", 0.2668, 0.4464, 0.3883], ["O", 0.0821, 0.9837, 0.8719], ["O", 0.2955, 0.029, 0.2795], ["Ti", 0.2703, 0.3416, 0.2701], ["Ti", 0.8329, 0.1488, 0.1815], ["Ti", 0.1145, 0.2154, 0.5295], ["Ti", 0.4826, 0.8349, 0.0752], ["O", 0.2537, 0.6983, 0.2181], ["O", 0.857, 0.2881, 0.069], ["Sc", 0.0749, 0.6847, 0.9275], ["Ti", 0.8891, 0.316, 0.9101], ["O", 0.9887, 0.2032, 0.2218], ["Sc", 0.4575, 0.4421, 0.4145], ["O", 0.8947, 0.6161, 0.585], ["Ti", 0.9598, 0.5124, 0.4939], ["O", 0.577, 0.3576, 0.0074], ["O", 0.0435, 0.3495, 0.9651], ["O", 0.7242, 0.2481, 0.8709], ["Sc", 0.0978, 0.0744, 0.2946], ["Ti", 0.8199, 0.6202, 0.899], ["O", 0.7456, 0.9995, 0.8236], ["Ti", 0.3515, 0.1205, 0.3892], ["O", 0.2442, 0.7827, 0.9055], ["O", 0.1782, 0.3018, 0.1432], ["O", 0.5245, 0.1216, 0.9469], ["O", 0.8466, 0.4629, 0.8679], ["O", 0.1062, 0.0154, 0.1118], ["O", 0.7641, 0.082, 0.0388], ["O", 0.0017, 0.334, 0.5168], ["Ti", 0.0154, 0.3287, 0.1243], ["O", 0.3283, 0.4611, 0.154], ["O", 0.3661, 0.1675, 0.7248], ["O", 0.3078, 0.9946, 0.8912], ["Ti", 0.6408, 0.2059, 0.0048], ["Ti", 0.3525, 0.8455, 0.8166], ["Sc", 0.7109, 0.7967, 0.5295], ["O", 0.914, 0.6241, 0.0306], ["O", 0.6504, 0.1985, 0.1674], ["O", 0.6542, 0.669, 0.426], ["Ti", 0.3822, 0.6113, 0.1783], ["O", 0.4672, 0.6756, 0.0575], ["O", 0.9257, 0.179, 0.8321], ["O", 0.1527, 0.6631, 0.7551], ["O", 0.7839, 0.2038, 0.3263], ["Ti", 0.8974, 0.99, 0.5302]]}, "structure_after_r2scan": {"lattice_angstrom": [[11.357, 0.067, -0.044], [0.067, 11.173, 0.144], [-0.044, 0.144, 11.818]], "sites_fractional": [["O", 0.1784, 0.5499, 0.9381], ["O", 0.1925, 0.051, 0.475], ["O", 0.7705, 0.5613, 0.234], ["O", 0.0998, 0.8051, 0.0526], ["Ti", 0.0038, 0.0506, 0.7554], ["O", 0.9315, 0.6897, 0.8121], ["O", 0.6097, 0.1157, 0.6636], ["Ti", 0.3598, 0.3168, 0.6754], ["Ti", 0.5686, 0.0373, 0.5154], ["Ti", 0.7451, 0.9282, 0.9711], ["O", 0.2975, 0.8839, 0.6739], ["Sc", 0.019, 0.7208, 0.654], ["Ti", 0.3846, 0.1351, 0.883], ["O", 0.6389, 0.5682, 0.8562], ["Ti", 0.2858, 0.5943, 0.8173], ["O", 0.9761, 0.108, 0.4475], ["Ti", 0.7448, 0.1399, 0.7456], ["Ti", 0.913, 0.6003, 0.1887], ["Ti", 0.2436, 0.5075, 0.5447], ["Ti", 0.692, 0.5192, 0.3681], ["O", 0.3287, 0.8394, 0.414], ["O", 0.8997, 0.0049, 0.2244], ["O", 0.2957, 0.4792, 0.7036], ["O", 0.6002, 0.4642, 0.5147], ["Ti", 0.9856, 0.8942, 0.1403], ["Ti", 0.6092, 0.329, 0.6032], ["O", 0.5235, 0.0905, 0.3623], ["O", 0.9695, 0.9095, 0.6587], ["O", 0.097, 0.5622, 0.5669], ["O", 0.5559, 0.8695, 0.4996], ["O", 0.1197, 0.7986, 0.5122], ["Sc", 0.8359, 0.2491, 0.4936], ["O", 0.0135, 0.4713, 0.1906], ["O", 0.3994, 0.2787, 0.3154], ["O", 0.6468, 0.2227, 0.4811], ["O", 0.4375, 0.3081, 0.5445], ["Ti", 0.5892, 0.7288, 0.8173], ["Ti", 0.5371, 0.4426, 0.8807], ["O", 0.4562, 0.8133, 0.2419], ["O", 0.9439, 0.7575, 0.2265], ["O", 0.6548, 0.7587, 0.6877], ["O", 0.741, 0.9752, 0.5136], ["O", 0.4196, 0.6885, 0.7789], ["O", 0.6267, 0.8955, 0.0805], ["O", 0.3752, 0.5935, 0.5108], ["Ti", 0.2488, 0.9063, 0.5302], ["O", 0.4767, 0.5846, 0.308], ["O", 0.8862, 0.8808, 0.0221], ["O", 0.3863, 0.4829, 0.9114], ["O", 0.7205, 0.7606, 0.9135], ["O", 0.1094, 0.8889, 0.2941], ["O", 0.8167, 0.4372, 0.4335], ["Ti", 0.2968, 0.8628, 0.2487], ["Ti", 0.6172, 0.225, 0.3159], ["O", 0.5159, 0.3614, 0.7433], ["O", 0.6008, 0.3912, 0.3142], ["Ti", 0.0236, 0.7721, 0.3795], ["O", 0.7577, 0.3101, 0.6497], ["O", 0.1053, 0.1292, 0.6651], ["O", 0.3094, 0.2494, 0.9474], ["O", 0.4039, 0.047, 0.5261], ["Sc", 0.2436, 0.3977, 0.0092], ["Ti", 0.1807, 0.9376, 0.9954], ["O", 0.9887, 0.606, 0.3716], ["Sc", 0.4768, 0.7321, 0.4152], ["O", 0.1852, 0.2294, 0.37], ["O", 0.2197, 0.327, 0.5795], ["O", 0.8638, 0.1112, 0.6335], ["O", 0.8986, 0.8345, 0.4497], ["O", 0.5004, 0.8558, 0.8938], ["O", 0.3277, 0.9097, 0.0941], ["O", 0.2578, 0.4552, 0.3907], ["O", 0.0786, 0.9682, 0.8688], ["O", 0.2893, 0.0396, 0.2783], ["Ti", 0.2589, 0.3499, 0.2744], ["Ti", 0.8292, 0.1482, 0.1823], ["Ti", 0.1119, 0.2147, 0.5301], ["Ti", 0.4836, 0.8374, 0.0756], ["O", 0.2547, 0.704, 0.2253], ["O", 0.8549, 0.2903, 0.0677], ["Sc", 0.0763, 0.6928, 0.9216], ["Ti", 0.8935, 0.3107, 0.9104], ["O", 0.9826, 0.2066, 0.2255], ["Sc", 0.4517, 0.4391, 0.4145], ["O", 0.8798, 0.6292, 0.579], ["Ti", 0.9496, 0.5157, 0.4985], ["O", 0.5784, 0.3576, 0.002], ["O", 0.0483, 0.3424, 0.9703], ["O", 0.7281, 0.2449, 0.8713], ["Sc", 0.0949, 0.0786, 0.2967], ["Ti", 0.8205, 0.6184, 0.8968], ["O", 0.7601, 0.999, 0.8267], ["Ti", 0.348, 0.1233, 0.3919], ["O", 0.2526, 0.7752, 0.9099], ["O", 0.178, 0.2961, 0.1479], ["O", 0.533, 0.1135, 0.9465], ["O", 0.8526, 0.4587, 0.8622], ["O", 0.1036, 0.0203, 0.1051], ["O", 0.7694, 0.0812, 0.0399], ["O", 0.9948, 0.3336, 0.5227], ["Ti", 0.0141, 0.3291, 0.1233], ["O", 0.3213, 0.466, 0.1575], ["O", 0.3626, 0.1702, 0.7334], ["O", 0.3052, 0.996, 0.8918], ["Ti", 0.6458, 0.203, 0.0049], ["Ti", 0.3526, 0.8474, 0.8175], ["Sc", 0.7195, 0.7882, 0.5316], ["O", 0.9106, 0.6221, 0.0279], ["O", 0.6468, 0.1946, 0.1668], ["O", 0.6583, 0.672, 0.4208], ["Ti", 0.3825, 0.6152, 0.1844], ["O", 0.4655, 0.6758, 0.0631], ["O", 0.9342, 0.1809, 0.8243], ["O", 0.1536, 0.6735, 0.7546], ["O", 0.7806, 0.197, 0.3272], ["Ti", 0.9003, 0.987, 0.5304]]}, "run_times": ["r²SCAN and HSE06 on the channel's crystal in our DFT code (4 atoms): 11 s on 16 vCPUs (Intel Xeon).", "melt and quench of the insulator on the channel with PET-MAD, 10 runs (293 atoms): 1,349 to 1,757 s each on 16 vCPUs (AMD EPYC, Intel Xeon).", "r²SCAN relaxation of the stack in our DFT code, 10 runs (383 atoms): 433 to 1,318 s each on 16 vCPUs (Intel Xeon).", "melt, quench and vibrations of the glass with PET-MAD, on its energy's gradient, 6 runs (116 atoms): 4,211 to 4,891 s each on 4 vCPUs (AMD EPYC).", "r²SCAN relaxation of the glass in our DFT code, 6 runs (116 atoms): 177 to 601 s each on 16 vCPUs (AMD EPYC, Intel Xeon).", "levels of the glass in our DFT code, once with HSE06 and twice with dielectric-dependent PBE0, 6 runs (116 atoms): 321 to 1,067 s each on 16 vCPUs (AMD EPYC, Intel Xeon)."]}